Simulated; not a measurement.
{"formula": "LaFeGa4", "space_group": "Cmcm", "property": "magnetic ground state among collinear orders", "method": {"name": "r²SCAN", "program": "dft", "known_error": "On metals of V to Ni other than oxides and halides in our tests, it told rightly whether a magnet has a net moment or is an antiferromagnet in 82 of 96, made strong magnets' net moments 14% too large on average, and gave moments to 13 of 22 that have no magnetic order. Its competing phases and elements may have used any of our builds. Put on one zero, their energies agreed within 0.13 meV per atom in nine of ten, but about one magnetic run in fifty ended in another state."}, "notes": ["The moments are spins alone, and a site's is that within a sphere whose radius is about 0.4 of its atom's shortest bond.", "r²SCAN puts the magnetic metals Cr, Fe and Co too low in energy beside many of their compounds, so one that has been made can seem unstable, most of all where that element is among its competing phases.", "Plain r²SCAN's moments in the antiferromagnetic metals that we tested were about right where the measured ones are large, but 1 to 2 μB too high where those are about 2 μB or less. Plain r²SCAN also gives moments, small or large, to many metals that have no magnetic order."], "caution": "Some of these results are doubtful; see the notes after them.", "structure": {"cell": {"a": 4.253, "b": 16.188, "c": 6.555}, "sites": [["La", "4c", 0, 0.3877, 0.25], ["Fe", "4c", 0, 0.724, 0.25], ["Ga", "4a", 0, 0, 0], ["Ga", "4c", 0, 0.5771, 0.25], ["Ga", "8f", 0, 0.1869, 0.0551]], "relaxed_in": "r²SCAN", "starting_structure": "a calculated one from the Alexandria database"}, "values": {"magnetic_order": "antiferromagnetic", "kind_of_order_is_decided_in_this_method": true, "net_moment_μB_per_formula_unit": 0.0, "site_moments_μB": {"Fe": [2.37, -2.37]}, "list_of_orders": [{"order": "spins opposed in none of the Fe–Fe pairs at 3.96 Å, none at 4.31 Å, none at 6.48 Å and all at 7.97 Å", "energy_meV_per_magnetic_atom": -22}, {"order": "the ground state's order (spins opposed in half of the Fe–Fe pairs at 3.96 Å, all at 4.31 Å, all at 6.48 Å and half at 7.97 Å)", "energy_meV_per_magnetic_atom": -17.7}, {"order": "spins opposed in half of the Fe–Fe pairs at 3.96 Å, none at 4.31 Å, all at 6.48 Å and half at 7.97 Å", "energy_meV_per_magnetic_atom": -2.1}, {"order": "spins opposed in half of the Fe–Fe pairs at 3.96 Å, all at 4.31 Å, none at 6.48 Å and none at 7.97 Å", "energy_meV_per_magnetic_atom": -1.6}, {"order": "parallel spins", "energy_meV_per_magnetic_atom": 0}, {"order": "spins opposed in all of the Fe–Fe pairs at 3.96 Å, none at 4.31 Å, none at 6.48 Å and all at 7.97 Å", "energy_meV_per_magnetic_atom": 47}]}, "ground_state": {"method": "r²SCAN", "program": "dft", "energy_above_hull_meV_per_atom": 116}, "notes_on_the_results": {"notes": ["By their coarse meshes of k-points, the list's energies can be several meV off.", "Spins are opposed in half of the Fe–Fe pairs at 4.00 Å and in all at 4.25 Å. The spins form alternating (111) layers, 3.5 Å apart.", "This is the lowest state found from 14 collinear starts. The list's distances and energies, per Fe, are from rougher runs with fewer k-points, on the structure relaxed from parallel spins. With the two compared states relaxed and with the full k-points, this state lies 47 meV per Fe below parallel spins. The order that is lowest in the list has no final run to set against this one, so the pattern of the opposed spins is in doubt. The list leaves out further states, from +18.5 up.", "In its magnetic order, a distortion strains the crystal by up to 1.0% and shifts atoms by up to 0.02 Å, which is averaged out in the structure that is given."]}}